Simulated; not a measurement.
{"material": "amorphous SiO₂/largely crystalline HfO₂ with an oxide layer of 75% In and 25% Ti", "family": "dipole layers between amorphous silica and largely crystalline hafnia", "design": {"dopant": "In", "codopant": "Ti", "share": 25}, "added_cations_1e14_per_cm2": {"In": 5.44, "Ti": 1.81}, "method": "Learned potentials made this structure. NEP89 quenched the two films, and PET-MAD relaxed them, and then, with every mass set to 25 u, melted the middle of the stack at 5000 K, held it at 3200 K for 4.5 ps, cooled it to 1400 K in 9 ps and then to 100 K, and relaxed it. r²SCAN at 500 eV (PAW, Γ point, dipole correction) then relaxed it for up to 12 steps, towards 0.12 eV/Å. Atoms tagged 0 stayed where the potentials put them, and those tagged 2 moved as one body. The undoped stacks' and crystalline oxides' values were calculated beforehand in the DFT code, with the same PAW files. A threshold shift is the vacuum step of a blank, which is the same stack with a layer of HfO₂, less this stack's.", "check_against_measurements": "This method missed its check: for six elements, differences between mean shifts were 0.32 V off, where 0.25 was allowed and predicting no change gives 0.44. That supports a large change's direction, and not its size. The other quantities are unchecked. No measured shift was compared for In. Measured with Ti alone, in other stacks: about +0.25 V for 1 nm of its oxide (Maeng et al., Applied Physics Letters 96, 082905, 2010).", "limits": "There is no silicon channel, gate metal or fixed charge, and the layer was put at the interface by hand. The potentials have no explicit long-range electrostatics. PET-MAD's energies favour large dipoles more than r²SCAN's do, so it probably exaggerates differences between layers. The slab's free faces can set its gap. The melt's height is fixed by an assumed volume for each oxide, which the added thickness mostly repeats.", "note": "This is one small glass. Its step scatters from glass to glass by 0.6 to 1.2 V, depending on the layer, so only the mean of many is a prediction. A state's shares are as the DFT code divides it among the atoms, and another division would give other shares.", "zero_of_the_shifts": "The blank only adds HfO₂ to HfO₂, which should shift nothing, yet its vacuum step lies 0.26 ± 0.05 V from that of the stack with no layer, for an unknown cause. So the zero of these shifts is unsure by about that much, and those from the blank were mostly more negative than the measured ones. This layer's mean shift is negative from the blank and positive from the stack with no layer, so the calculation doesn't show which way it moves a threshold.", "threshold_shift_of_all_cells_V": {"mean": -0.043, "standard_error": 0.065, "cells": 127, "mean_from_the_stack_with_no_layer": 0.22}, "r2SCAN": {"vacuum_step_hafnia_less_silica_eV": -1.916, "slab_gap_eV": 3.153, "highest_filled_state_shares": {"O": 0.95, "Si": 0.01, "Hf": 0.01, "Ti": 0.0, "In": 0.03}, "lowest_empty_state_shares": {"O": 0.46, "Si": 0.02, "Hf": 0.04, "Ti": 0.09, "In": 0.4}, "threshold_shift_V": 0.226, "largest_force_left_eV_per_angstrom": 0.09, "dopants": {"In": {"effective_coordination_number": 4.76, "oxygen_bond_angstrom": 2.125, "share_of_its_oxygens_on_Si": 0.22, "share_of_its_oxygens_on_Hf": 0.61}, "Ti": {"effective_coordination_number": 4.28, "oxygen_bond_angstrom": 1.879, "share_of_its_oxygens_on_Si": 0.2, "share_of_its_oxygens_on_Hf": 0.5}}, "Si_O_Si_bridges": 44, "oxygens_on_one_Si": 8, "O_O_bonds": 0}, "structure_from_the_learned_potentials": {"cell_angstrom": [10.5, 10.5, 29.0], "elements": "O O O O O O O O O Si O O Si Si O Si Si Si O O O O O O O Si O O O O O Si O O O O O O O O O O Si Si Si O Si O O O Si O O O Si Si O O Si Si Si O Si O Si Si O O Si O Si Si O Hf O O O O O O O Hf Hf O O O Hf Hf O Hf O O O Hf Hf O Hf O O O Hf O O O O O O Hf O O O O Hf O O Hf O Hf Hf O O O O Hf O Hf O O O O O Hf O Hf Hf O Hf Hf O Hf O Hf O O O Ti In In O In O O O O In In O Ti O O In O O O O", "tags": "100100010010101110101101110110001101111000110010000000101110111110110000222121121221112121122211111112121211212221111122122112111222221221222122111111111111111111111", "positions_angstrom": [[2.278, 2.313, 10.553], [7.977, 2.748, 6.906], [0.426, 9.484, 7.488], [1.255, 8.363, 11.068], [2.584, 2.646, 5.778], [4.185, 0.449, 6.24], [9.515, 9.741, 5.302], [1.605, 5.662, 9.969], [2.039, 4.202, 7.805], [7.746, 1.691, 8.102], [10.143, 10.048, 12.229], [6.371, 1.012, 7.645], [2.374, 1.035, 9.549], [0.568, 9.525, 5.862], [4.243, 3.476, 14.819], [5.277, 4.985, 9.695], [1.466, 5.685, 11.63], [9.56, 9.828, 8.276], [5.923, 9.567, 10.658], [1.297, 8.131, 5.364], [8.382, 6.019, 10.263], [3.8, 0.313, 9.852], [8.597, 4.931, 5.665], [7.323, 3.939, 11.614], [7.388, 2.132, 9.659], [1.706, 2.627, 12.059], [0.085, 3.268, 6.277], [9.388, 4.584, 14.328], [5.822, 5.952, 10.926], [8.351, 9.051, 7.521], [9.152, 0.88, 8.106], [5.559, 10.349, 6.898], [2.639, 1.962, 13.239], [1.808, 4.212, 12.194], [2.138, 6.81, 7.54], [1.092, 0.203, 10.027], [9.566, 9.255, 9.781], [5.977, 1.838, 12.073], [2.702, 6.656, 12.116], [9.245, 4.48, 8.248], [2.243, 1.184, 7.931], [7.773, 6.522, 7.616], [9.4, 6.013, 13.565], [2.822, 8.156, 11.482], [9.147, 3.828, 6.74], [1.614, 5.299, 5.482], [2.166, 1.445, 14.75], [8.038, 7.598, 5.279], [1.598, 0.23, 5.529], [6.657, 4.666, 8.875], [1.607, 3.85, 6.286], [4.051, 5.562, 8.798], [10.165, 6.702, 6.645], [6.602, 9.758, 5.758], [6.456, 2.798, 10.82], [1.216, 6.734, 6.205], [0.198, 2.065, 12.376], [7.379, 0.618, 18.076], [4.688, 9.417, 9.647], [2.69, 1.112, 6.362], [7.349, 5.578, 11.458], [0.046, 6.056, 12.356], [10.202, 0.776, 13.28], [3.692, 8.199, 10.082], [0.256, 9.581, 10.827], [8.066, 5.465, 8.796], [5.045, 3.477, 10.294], [7.051, 2.343, 15.789], [8.619, 6.443, 6.243], [5.19, 9.317, 8.13], [2.451, 5.576, 8.553], [8.099, 9.102, 5.909], [5.673, 3.969, 21.904], [4.204, 7.47, 23.291], [2.908, 2.223, 23.666], [9.632, 9.297, 19.598], [5.35, 9.219, 23.717], [4.429, 5.543, 19.44], [9.788, 4.158, 17.792], [8.203, 3.971, 21.714], [4.842, 0.317, 17.587], [6.79, 5.719, 22.195], [1.539, 2.222, 22.191], [1.879, 2.176, 20.047], [4.288, 8.503, 15.263], [1.855, 2.576, 15.916], [1.541, 9.221, 22.189], [0.605, 2.337, 17.834], [0.102, 2.219, 23.718], [3.032, 0.432, 19.596], [2.145, 7.755, 17.916], [2.909, 9.224, 23.664], [2.907, 5.725, 23.665], [4.204, 0.469, 23.294], [8.514, 3.991, 19.562], [7.128, 2.19, 20.092], [3.284, 3.838, 19.599], [4.448, 2.006, 19.805], [2.051, 5.508, 16.204], [6.97, 3.864, 18.178], [5.999, 9.248, 18.399], [2.954, 7.471, 21.707], [1.527, 0.456, 18.05], [5.348, 5.719, 23.716], [1.789, 9.207, 20.025], [8.158, 5.722, 23.67], [9.686, 5.618, 19.91], [5.869, 2.118, 18.348], [0.423, 3.972, 21.905], [7.081, 9.353, 20.102], [0.424, 7.472, 21.904], [0.102, 9.221, 23.717], [9.454, 7.471, 23.297], [9.601, 9.608, 16.738], [9.599, 1.908, 16.59], [6.084, 5.842, 17.965], [9.685, 2.137, 19.414], [0.562, 9.112, 18.181], [4.202, 3.969, 23.294], [8.204, 0.471, 21.712], [4.683, 5.447, 16.55], [8.16, 2.223, 23.671], [8.205, 7.47, 21.712], [8.304, 0.514, 15.969], [1.957, 5.808, 19.993], [6.791, 2.221, 22.196], [4.83, 7.602, 18.014], [9.994, 7.305, 17.937], [9.534, 7.275, 14.57], [2.953, 0.471, 21.708], [5.676, 0.471, 21.904], [9.456, 0.47, 23.295], [0.425, 0.471, 21.9], [1.539, 5.723, 22.19], [3.36, 7.413, 19.586], [5.35, 2.22, 23.721], [6.792, 9.221, 22.194], [8.515, 0.522, 19.725], [5.678, 7.47, 21.903], [9.454, 3.97, 23.298], [8.159, 9.223, 23.669], [8.666, 7.308, 19.678], [2.951, 3.971, 21.71], [0.101, 5.721, 23.719], [4.345, 9.323, 19.735], [4.864, 10.088, 15.671], [8.479, 7.689, 16.247], [5.081, 10.369, 12.293], [7.348, 7.638, 18.167], [3.376, 7.053, 16.245], [3.378, 9.27, 12.49], [7.909, 6.201, 12.813], [5.725, 0.319, 14.193], [0.824, 0.578, 14.455], [8.518, 3.952, 16.056], [5.822, 2.432, 14.112], [7.54, 5.786, 16.491], [3.342, 4.005, 16.258], [7.159, 5.762, 19.961], [8.784, 0.789, 14.053], [0.789, 5.682, 18.122], [3.337, 0.533, 15.344], [4.289, 3.238, 17.703], [1.918, 3.878, 18.128], [6.778, 9.447, 16.268]]}, "structure_after_r2SCAN": {"cell_angstrom": [10.5, 10.5, 29.0], "elements": "O O O O O O O O O Si O O Si Si O Si Si Si O O O O O O O Si O O O O O Si O O O O O O O O O O Si Si Si O Si O O O Si O O O Si Si O O Si Si Si O Si O Si Si O O Si O Si Si O Hf O O O O O O O Hf Hf O O O Hf Hf O Hf O O O Hf Hf O Hf O O O Hf O O O O O O Hf O O O O Hf O O Hf O Hf Hf O O O O Hf O Hf O O O O O Hf O Hf Hf O Hf Hf O Hf O Hf O O O Ti In In O In O O O O In In O Ti O O In O O O O", "tags": "100100010010101110101101110110001101111000110010000000101110111110110000222121121221112121122211111112121211212221111122122112111222221221222122111111111111111111111", "positions_angstrom": [[2.43, 2.385, 10.422], [7.977, 2.748, 6.906], [0.426, 9.484, 7.488], [1.264, 8.35, 11.03], [2.584, 2.646, 5.778], [4.185, 0.449, 6.24], [9.515, 9.741, 5.302], [1.664, 5.644, 9.964], [2.039, 4.202, 7.805], [7.746, 1.691, 8.102], [10.254, 10.128, 12.21], [6.371, 1.012, 7.645], [2.444, 1.041, 9.521], [0.568, 9.525, 5.862], [4.789, 3.453, 14.55], [5.278, 5.005, 9.694], [1.626, 5.651, 11.601], [9.56, 9.828, 8.276], [5.928, 9.534, 10.694], [1.297, 8.131, 5.364], [8.381, 6.013, 10.261], [3.86, 0.318, 9.839], [8.597, 4.931, 5.665], [7.317, 3.943, 11.658], [7.435, 2.186, 9.631], [2.008, 2.67, 11.96], [0.085, 3.268, 6.277], [9.542, 4.444, 14.08], [5.837, 5.954, 10.94], [8.351, 9.051, 7.521], [9.152, 0.88, 8.106], [5.559, 10.349, 6.898], [2.983, 1.886, 13.044], [2.15, 4.239, 12.189], [2.138, 6.81, 7.54], [1.17, 0.238, 10.054], [9.596, 9.289, 9.79], [6.081, 1.796, 11.965], [2.767, 6.706, 12.117], [9.245, 4.48, 8.248], [2.243, 1.184, 7.931], [7.773, 6.522, 7.616], [9.564, 5.908, 13.389], [2.83, 8.196, 11.46], [9.147, 3.828, 6.74], [1.614, 5.299, 5.482], [2.535, 1.384, 14.564], [8.038, 7.598, 5.279], [1.598, 0.23, 5.529], [6.657, 4.666, 8.875], [1.607, 3.85, 6.286], [4.051, 5.562, 8.798], [10.165, 6.702, 6.645], [6.602, 9.758, 5.758], [6.478, 2.821, 10.771], [1.216, 6.734, 6.205], [0.492, 2.16, 12.285], [7.956, 0.606, 17.876], [4.723, 9.405, 9.654], [2.69, 1.112, 6.362], [7.366, 5.59, 11.468], [0.131, 5.892, 12.148], [10.463, 0.903, 13.17], [3.701, 8.205, 10.069], [0.313, 9.605, 10.802], [8.066, 5.465, 8.796], [5.062, 3.494, 10.287], [7.413, 2.281, 15.812], [8.619, 6.443, 6.243], [5.19, 9.317, 8.13], [2.451, 5.576, 8.553], [8.099, 9.102, 5.909], [6.447, 4.014, 21.608], [4.978, 7.514, 22.996], [3.682, 2.267, 23.37], [10.359, 9.365, 19.311], [6.124, 9.264, 23.421], [5.115, 5.575, 19.172], [10.437, 4.212, 17.521], [8.977, 4.016, 21.418], [5.316, 0.346, 17.447], [7.564, 5.764, 21.899], [2.313, 2.267, 21.896], [2.612, 2.198, 19.742], [4.875, 8.515, 14.952], [2.349, 2.578, 15.686], [2.314, 9.266, 21.893], [1.246, 2.385, 17.576], [0.875, 2.264, 23.422], [3.792, 0.483, 19.253], [2.797, 7.783, 17.584], [3.683, 9.269, 23.368], [3.681, 5.77, 23.369], [4.977, 0.514, 22.998], [9.215, 4.057, 19.298], [7.852, 2.245, 19.799], [3.974, 3.869, 19.3], [5.166, 2.082, 19.542], [2.627, 5.501, 15.872], [7.633, 3.93, 17.93], [6.64, 9.3, 18.18], [3.728, 7.516, 21.411], [2.146, 0.504, 17.77], [6.122, 5.763, 23.421], [2.529, 9.224, 19.694], [8.932, 5.767, 23.375], [10.377, 5.696, 19.62], [6.545, 2.19, 18.036], [1.197, 4.017, 21.609], [7.841, 9.357, 19.824], [1.198, 7.516, 21.608], [0.876, 9.266, 23.421], [10.228, 7.516, 23.001], [10.155, 9.627, 16.483], [10.083, 1.926, 16.495], [6.693, 5.916, 17.712], [10.392, 2.206, 19.208], [1.25, 9.164, 17.883], [4.976, 4.013, 22.999], [8.978, 0.516, 21.416], [5.247, 5.472, 16.314], [8.934, 2.268, 23.376], [8.979, 7.515, 21.417], [8.804, 0.514, 15.845], [2.651, 5.873, 19.703], [7.565, 2.266, 21.901], [5.464, 7.662, 17.732], [10.646, 7.357, 17.643], [9.954, 7.17, 14.318], [3.727, 0.516, 21.412], [6.449, 0.516, 21.609], [10.23, 0.514, 23.0], [1.199, 0.516, 21.605], [2.313, 5.767, 21.895], [4.021, 7.472, 19.288], [6.124, 2.265, 23.426], [7.565, 9.265, 21.898], [9.224, 0.586, 19.443], [6.451, 7.515, 21.608], [10.227, 4.015, 23.002], [8.933, 9.268, 23.374], [9.346, 7.392, 19.385], [3.725, 4.016, 21.414], [0.875, 5.766, 23.423], [5.066, 9.338, 19.546], [5.307, 10.114, 15.499], [9.08, 7.706, 16.027], [5.045, 10.445, 12.273], [7.979, 7.699, 17.899], [3.949, 7.048, 15.88], [3.333, 9.354, 12.45], [8.02, 6.194, 12.795], [6.077, 0.352, 14.036], [1.106, 0.633, 14.316], [8.997, 3.904, 15.944], [6.458, 2.436, 13.94], [8.104, 5.815, 16.249], [3.935, 4.026, 15.983], [7.862, 5.824, 19.676], [9.048, 1.084, 13.935], [1.441, 5.733, 17.834], [3.656, 0.406, 15.154], [4.909, 3.249, 17.417], [2.559, 3.936, 17.864], [7.256, 9.531, 16.069]]}, "run_times": ["melt and quench of 2 cells with the learned potential PET-MAD, 64 runs (165 atoms): 2,012 to 5,506 s each on 4 vCPUs (AMD EPYC, Intel Xeon).", "r²SCAN relaxation, 127 runs (165 atoms): 102 to 1,129 s each on 16 vCPUs (AMD EPYC, Intel Xeon).", "HSE06 single point, 4 runs (165 atoms): 474 to 1,427 s each on 16 vCPUs (AMD EPYC, Intel Xeon)."]}